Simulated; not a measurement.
{"formula": "InSbTe3", "space_group": "Pnma", "property": "Mössbauer parameters", "of": {"nucleus": "121Sb"}, "method": {"name": "r²SCAN+rVV10", "program": "dft", "known_error": "In our tests its isomer shifts missed 16 measured ones by 0.5 mm/s on average, and its quadrupole couplings missed 83 measured ones of various elements, three of them Sb's, by 10% in the median."}, "notes": ["The parameters are for atoms at rest. Velocities are for the γ ray of 37.13 keV. The coupling is eQVzz, for the ground level's tabulated quadrupole moment Q of −543 mb (Stone, IAEA, INDC(NDS)-0833, 2021).", "The isomer shift is against InSb, from the density at the nucleus by a straight line that is fitted to the measured shifts of 16 sites. In our tests that line put InSb itself at +0.47 mm/s, and not at zero. How well it ranks similar crystals hasn't been tested.", "Spin–orbit coupling is left out, which can move the gradients at and beside In, Sb and Te. In our tests it moved some heavy elements' by next to nothing, and Bi's in Bi₂Se₃ by over half.", "The remaining notes are on the crystal's structure and ground state.", "Without spin–orbit coupling, a narrow gap in r²SCAN+rVV10 of a compound of Sb, Te, Hg or Tl can be too wide as well as too narrow."], "values": {"sites": {"Sb": {"isomer_shift_mm_per_s": -5.51, "quadrupole_coupling_mm_per_s": 7.56, "Vzz_1e21_V_per_m2": -17.2, "asymmetry": 0.12, "Vzz_axis": "towards a neighbouring Te"}}}, "structure": {"cell": {"a": 10.872, "b": 4.399, "c": 14.585}, "sites": [["In", "4c", 0.1014, 0.25, 0.0734], ["Sb", "4c", 0.0293, 0.25, 0.6233], ["Te", "4c", 0.0568, 0.25, 0.8817], ["Te", "4c", 0.1469, 0.25, 0.4532], ["Te", "4c", 0.2929, 0.25, 0.1949]], "relaxed_in": "r²SCAN+rVV10", "starting_structure": "a guess, made by putting other elements into another crystal's structure, and relaxing or resizing it with learned potentials"}, "ground_state": {"method": "r²SCAN+rVV10", "program": "dft", "energy_above_hull_meV_per_atom": 36, "magnetic_order": "none"}, "notes_on_the_results": {"notes": ["By Löwdin's projections, Sb's valence shell holds 1.91 s and 2.75 p electrons, of which the p orbital along the axis of Vzz holds 0.98 electrons, and the two across it 0.89 each on average. These counts move charge from anions to cations, so they compare only between sites with like neighbours, and to about 0.03 electron. In our tests an imbalance of under 0.2 electron followed the gradient poorly. In a few test crystals an s electron was worth about −19 mm/s of shift, and a p electron +1."]}, "run_times": {"this_property": ["r²SCAN+rVV10 single point with electric field gradients (20 atoms, 60 k-points): 18 s on 16 vCPUs (AMD EPYC).", "r²SCAN+rVV10 single point (20 atoms, 60 k-points): 31 s on 16 vCPUs (AMD EPYC).", "Together these used 13 vCPU-minutes."]}}